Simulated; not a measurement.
{"formula": "CdO", "space_group": "Fm-3m", "property": "the optical frequencies, with the atoms that move in each", "method": {"name": "lattice dynamics at Γ, starting from the crystal as relaxed in vdW-DF3-opt2", "program": "VASP 6.6.1", "run_in": "vdW-DF3-opt2", "as_run": ["VASP calculated the vibrations at Γ from displacements in vdW-DF3-opt2, for the relaxed crystal."], "in_general": "The harmonic frequencies at the zone centre of the primitive cell are calculated in the ground state's own method and magnetic order, for a metal or an insulator. They leave out the longitudinal shift, anharmonicity and the rest of the zone, so they can't show that a crystal is stable. Against 15 or more crystals' measurements, r²SCAN's and HSE06's highest frequency was typically 2 or 3% off, more if soft. Our DFT code gives the force constants, or VASP the forces on displaced atoms, from which our own scripts take them. The scripts impose the crystal's symmetry and the acoustic sum rule, and find the modes."}, "notes": ["VASP calculated the vibrations at Γ from displacements in vdW-DF3-opt2, for the relaxed crystal."], "structure": {"cell": {"a": 4.717}, "sites": [["Cd", "4a", 0, 0, 0], ["O", "4b", 0.5, 0.5, 0.5]], "relaxed_in": "vdW-DF3-opt2", "starting_structure": "a measured one from the Crystallography Open Database"}, "values": {"lowest_optical_vibration_at_Γ_in_cm⁻¹": 253, "highest_vibration_at_Γ_without_the_longitudinal_shift_in_cm⁻¹": 253}, "notes_on_the_results": {"notes": ["Optical vibrations at Γ in cm⁻¹: 253 (×3). Its kinetic energy is 88% O and 12% Cd.", "Each element's frequency in cm⁻¹, if one of its atoms moved in every primitive cell, all in step, with the other atoms held, as a root mean square over sites and directions: Cd 89 and O 236. That leaves out the forces between an atom and its own copies, the nearest 3.3 Å away, so an atom that moved alone could be far faster. The root mean square of all the frequencies at Γ, with the three acoustic ones as zero, is 179 cm⁻¹."]}, "run_times": {"this_calculation": ["VASP, vdW-DF3-opt2 forces in one displaced cell for Γ phonons, 2 runs (2 atoms, 20×20×20 k-mesh): 54 s each on 16 vCPUs (AMD EPYC)."]}}